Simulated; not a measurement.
{"formula": "SrIrSn2Ge", "space_group": "I4mm", "property": "Mössbauer parameters", "of": {"nucleus": "119Sn"}, "method": {"name": "r²SCAN", "program": "dft", "known_error": "In our tests its isomer shifts missed 27 measured ones by 0.12 mm/s on average, and its splittings were typically a quarter off, and too large for tin(II)."}, "notes": ["The parameters are for atoms at rest. Velocities are for the γ ray of 23.87 keV. The splitting has the sign of eQVzz, for the excited level's tabulated quadrupole moment Q of −132 mb (Stone, IAEA, INDC(NDS)-0833, 2021).", "The isomer shift is against CaSnO₃ or SnO₂, from the density at the nucleus by a straight line that is fitted to the measured shifts of 27 sites. How well it ranks similar crystals hasn't been tested.", "Spin–orbit coupling is left out, which can move the gradients at and beside Ir and Sn. In our tests it moved some heavy elements' by next to nothing, and Bi's in Bi₂Se₃ by over half."], "values": {"sites": {"Sn": {"isomer_shift_mm_per_s": 2.05, "quadrupole_splitting_mm_per_s": -2.24, "Vzz_1e21_V_per_m2": 27.0, "asymmetry": 0.12, "Vzz_axis": "at right angles to c"}}}, "structure": {"cell": {"a": 4.714, "c": 10.757}, "sites": [["Sr", "2a", 0, 0, 0], ["Ir", "2a", 0, 0, 0.3542], ["Sn", "4b", 0, 0.5, 0.2436], ["Ge", "2a", 0, 0, 0.5735]], "relaxed_in": "r²SCAN", "starting_structure": "a calculated one from the Open Quantum Materials Database"}, "ground_state": {"method": "r²SCAN", "program": "dft", "energy_above_hull_meV_per_atom": 9, "magnetic_order": "none"}, "notes_on_the_results": {"notes": ["By Löwdin's projections, Sn's valence shell holds 1.40 s and 2.56 p electrons, of which the p orbital along the axis of Vzz holds 0.68 electrons, and the two across it 0.94 each on average. These counts move charge from anions to cations, so they compare only between sites with like neighbours, and to about 0.03 electron. In our tests such counts followed large changes of a gradient, but not always those of about 10%. In a few test crystals an s electron was worth about +3.6 mm/s of shift, and a p electron −0.4."]}, "run_times": {"this_property": ["r²SCAN single point with electric field gradients, 2 runs (5 atoms): 28 s (1,600 k-points) and 52 s (3,456 k-points) on 4 vCPUs (AMD EPYC).", "r²SCAN single point (5 atoms, 864 k-points): 25 s on 4 vCPUs (AMD EPYC).", "Together these used 7.0 vCPU-minutes."]}}